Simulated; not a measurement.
{"formula": "SmScO3", "space_group": "Pnma", "property": "a U for most anions' p and metals' d shells, and the gap", "method": {"name": "ACBN0, starting from the crystal as relaxed in r²SCAN", "program": "Octopus 16.4; Quantum ESPRESSO 7.5", "run_in": "PBEsol+U by ACBN0", "as_run": ["Octopus calculated a U, less its J, for each shell below, from its own orbitals and occupations by ACBN0, self-consistently in PBEsol, without spin or spin–orbit coupling and with no atom moved."], "by_quantity": ["band gap: PBEsol with ACBN0's U's"], "in_general": "ACBN0 gives most anions' p shells and most metals' filled or filling d shells a U, from their Hartree–Fock energy, self-consistently in PBEsol without spin–orbit coupling. Its orbitals aren't orthogonalised, which can change gaps by 1 eV. A magnet starts from its ground state's order, and its orbitals' states aren't searched. On 67 crystals, four magnetic, our tests missed measured gaps by 0.5 eV on average, and by up to 2.4. Octopus calculates the U's and the bands, and Quantum ESPRESSO checks the gap with the same U's. Our own scripts read the gaps from them.", "caveats": ["Our PAW files hold the 4f electrons of Sm in the core, as those of a trivalent ion, so its 4f moments and levels are left out unless a method treats that shell by name."]}, "notes": ["Octopus calculated a U, less its J, for each shell below, from its own orbitals and occupations by ACBN0, self-consistently in PBEsol, without spin or spin–orbit coupling and with no atom moved.", "The band edges were sought on the k-mesh, and at the ground state's own edges and nearest valleys.", "The 4f electrons of Sm are held in the core, so their levels are left out of the gap.", "The pseudopotential of Sm was made with PBE."], "values": {"band_gap_by_ACBN0_in_eV": 6.23, "mean_U_of_the_most_electronegative_anion's_p_shell_by_ACBN0_in_eV": 8.3}, "structure": {"cell": {"a": 5.774, "b": 7.966, "c": 5.513}, "sites": [["Sm", "4c", 0.0603, 0.25, 0.4825], ["Sc", "4a", 0, 0, 0], ["O", "4c", 0.4542, 0.25, 0.6167], ["O", "8d", 0.1971, 0.5612, 0.6952]], "relaxed_in": "r²SCAN", "starting_structure": "a measured one from the Crystallography Open Database"}, "notes_on_the_results": {"notes": ["Hubbard U: Sc 3d 0.24, O1 2p 8.24 and O2 2p 8.36 eV. No other shell gets one. A state counts towards a U by its share on that shell, so the U is smaller, often by half, where the shell's band mixes with another.", "Band gap: those U's give 6.23 eV (Quantum ESPRESSO, which checks it, gives 6.30 eV). It is direct. In plain PBEsol, on the same structure, the gap is 4.39 eV."]}, "run_times": {"this_calculation": ["Octopus, PBEsol ACBN0 self-consistent DFT+U ground state with a second run without U (20 atoms, 32 k-points, 34×34×48 real-space grid): 42 min on 16 vCPUs (Intel Xeon)."]}}